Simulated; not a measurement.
{"material": "amorphous SiO₂/largely crystalline HfO₂ with an oxide layer of 75% Y and 25% Rb", "family": "dipole layers between amorphous silica and largely crystalline hafnia", "design": {"dopant": "Y", "codopant": "Rb", "share": 25}, "added_cations_1e14_per_cm2": {"Rb": 1.81, "Y": 5.44}, "method": "Learned potentials made this structure. NEP89 quenched the two films, and PET-MAD relaxed them, and then, with every mass set to 25 u, melted the middle of the stack at 5000 K, held it at 3200 K for 4.5 ps, cooled it to 1400 K in 9 ps and then to 100 K, and relaxed it. r²SCAN at 500 eV (PAW, Γ point, dipole correction) then relaxed it for up to 12 steps, towards 0.12 eV/Å. Atoms tagged 0 stayed where the potentials put them, and those tagged 2 moved as one body. The undoped stacks' and crystalline oxides' values were calculated beforehand in the DFT code, with the same PAW files. A threshold shift is the vacuum step of a blank, which is the same stack with a layer of HfO₂, less this stack's.", "check_against_measurements": "This method missed its check: for six elements, differences between mean shifts were 0.32 V off, where 0.25 was allowed and predicting no change gives 0.44. That supports a large change's direction, and not its size. The other quantities are unchecked. No measured shift was compared for Rb. Measured with Y alone, in other stacks: −0.14 V for 0.1 nm of its oxide, and −0.22 V for 0.7 nm (Zheng et al., IEEE Transactions on Electron Devices, 2022).", "limits": "There is no silicon channel, gate metal or fixed charge, and the layer was put at the interface by hand. The potentials have no explicit long-range electrostatics. PET-MAD's energies favour large dipoles more than r²SCAN's do, so it probably exaggerates differences between layers. The slab's free faces can set its gap. The melt's height is fixed by an assumed volume for each oxide, which the added thickness mostly repeats.", "note": "This is one small glass. Its step scatters from glass to glass by 0.6 to 1.2 V, depending on the layer, so only the mean of many is a prediction. A state's shares are as the DFT code divides it among the atoms, and another division would give other shares.", "zero_of_the_shifts": "The blank only adds HfO₂ to HfO₂, which should shift nothing, yet its vacuum step lies 0.26 ± 0.05 V from that of the stack with no layer, for an unknown cause. So the zero of these shifts is unsure by about that much, and those from the blank were mostly more negative than the measured ones.", "threshold_shift_of_all_cells_V": {"mean": -1.014, "standard_error": 0.09, "cells": 125, "mean_from_the_stack_with_no_layer": -0.749}, "r2SCAN": {"vacuum_step_hafnia_less_silica_eV": -1.396, "slab_gap_eV": 3.542, "highest_filled_state_shares": {"O": 0.94, "Si": 0.01, "Hf": 0.04, "Y": 0.01, "Rb": 0.0}, "lowest_empty_state_shares": {"O": 0.41, "Si": 0.0, "Hf": 0.41, "Y": 0.15, "Rb": 0.03}, "threshold_shift_V": -0.264, "largest_force_left_eV_per_angstrom": 0.112, "dopants": {"Rb": {"effective_coordination_number": 7.17, "oxygen_bond_angstrom": 3.104, "share_of_its_oxygens_on_Si": 0.88, "share_of_its_oxygens_on_Hf": 0.19}, "Y": {"effective_coordination_number": 5.03, "oxygen_bond_angstrom": 2.23, "share_of_its_oxygens_on_Si": 0.44, "share_of_its_oxygens_on_Hf": 0.67}}, "Si_O_Si_bridges": 41, "oxygens_on_one_Si": 14, "O_O_bonds": 0}, "structure_from_the_learned_potentials": {"cell_angstrom": [10.5, 10.5, 29.0], "elements": "O O O O O O Si O O O O Si O Si O O O O O O Si Si O O O Si O O Si Si O O Si O O O Si Si O O O Si O Si O Si O O O O O Si Si Si O O Si Si O Si O Si O Si O O O Si O O O Si O Hf Hf O O Hf O Hf Hf O O Hf O O Hf O O O O O Hf Hf Hf O O O O O O Hf O Hf O O O Hf O Hf O Hf Hf Hf O O Hf O O O O O O Hf O O O O O O O O Hf O O O Hf Hf O O Hf Hf O O O O O O O Y O O Y Y Y O Rb Y Rb O O Y", "tags": "011100101001001010101011100101000010110010110100011001110010010011011101122211221122222221111111222122221222111221111121211112221121122121222111111111111111111111", "positions_angstrom": [[5.513, 0.102, 5.368], [9.562, 0.669, 9.615], [1.269, 7.533, 10.689], [6.32, 7.528, 10.305], [1.048, 9.253, 6.132], [4.401, 6.578, 8.257], [4.336, 3.335, 9.512], [0.268, 1.223, 5.327], [7.74, 2.853, 16.894], [9.171, 1.807, 7.313], [7.974, 6.078, 5.199], [9.226, 3.076, 16.206], [6.774, 4.021, 6.177], [9.333, 6.546, 7.941], [8.112, 1.213, 11.822], [2.059, 8.61, 8.446], [8.47, 9.121, 11.143], [5.366, 3.629, 8.259], [9.586, 6.403, 9.539], [2.837, 3.448, 8.819], [5.087, 7.738, 9.234], [8.251, 4.642, 5.978], [4.48, 1.965, 10.277], [10.08, 5.914, 12.081], [7.212, 6.229, 14.903], [6.03, 10.327, 8.382], [4.247, 4.987, 6.214], [6.535, 0.104, 9.834], [10.263, 1.562, 8.466], [2.301, 8.616, 10.042], [8.074, 7.434, 7.386], [4.642, 2.486, 5.96], [9.298, 1.867, 5.693], [9.106, 3.44, 5.256], [2.144, 1.113, 13.017], [2.879, 0.58, 5.867], [9.09, 0.14, 11.094], [5.045, 4.053, 12.278], [4.71, 0.629, 7.842], [7.489, 8.835, 5.272], [7.355, 7.166, 12.621], [4.408, 0.924, 6.252], [4.743, 4.449, 10.701], [3.374, 1.906, 13.743], [7.22, 0.104, 7.329], [6.192, 6.664, 13.697], [5.75, 8.758, 8.145], [9.016, 5.047, 7.367], [2.831, 7.26, 6.311], [1.513, 2.209, 10.818], [10.471, 0.247, 11.959], [1.318, 0.357, 6.248], [1.547, 7.996, 7.038], [1.487, 3.436, 9.752], [5.325, 5.421, 13.111], [1.231, 4.924, 10.316], [7.268, 7.373, 5.953], [4.265, 6.544, 6.635], [6.1, 9.404, 12.371], [5.257, 3.793, 6.646], [1.049, 0.831, 7.785], [7.033, 8.392, 11.531], [5.643, 7.14, 5.992], [7.098, 10.354, 5.717], [6.359, 3.107, 12.46], [3.876, 8.248, 10.199], [0.276, 7.023, 7.321], [1.467, 0.78, 11.607], [3.75, 3.32, 12.943], [0.146, 3.068, 8.914], [8.124, 0.929, 5.055], [0.292, 6.218, 10.695], [2.482, 7.112, 20.246], [0.455, 1.881, 23.514], [0.456, 7.136, 23.512], [5.708, 3.034, 23.936], [6.986, 0.512, 14.754], [7.641, 7.095, 16.725], [9.209, 8.286, 23.937], [9.206, 9.721, 22.408], [2.546, 8.501, 18.672], [9.025, 8.664, 16.2], [2.2, 8.284, 23.938], [7.455, 7.137, 23.517], [7.455, 0.632, 21.928], [3.955, 0.632, 21.926], [2.206, 4.47, 22.416], [5.706, 8.285, 23.945], [9.206, 5.843, 23.886], [5.69, 4.788, 20.146], [6.34, 8.772, 16.496], [0.234, 8.24, 19.197], [5.85, 8.954, 18.562], [5.382, 9.702, 14.655], [7.862, 1.003, 19.849], [5.789, 7.444, 20.265], [7.459, 3.358, 22.121], [3.955, 5.883, 21.93], [0.458, 5.874, 21.933], [1.344, 9.592, 17.408], [0.457, 3.349, 22.123], [3.955, 7.134, 23.517], [5.702, 0.594, 23.882], [2.204, 9.719, 22.407], [1.476, 1.525, 19.017], [0.455, 8.598, 22.114], [2.208, 5.841, 23.887], [5.707, 4.474, 22.411], [5.131, 7.726, 14.219], [4.351, 1.006, 19.823], [7.663, 7.863, 18.664], [5.705, 9.722, 22.413], [9.209, 4.472, 22.414], [7.412, 6.184, 19.771], [5.704, 10.037, 20.337], [6.819, 5.531, 17.935], [0.297, 10.277, 19.439], [6.852, 0.237, 18.227], [2.203, 3.031, 23.944], [9.056, 9.94, 20.399], [3.956, 3.357, 22.126], [3.861, 10.078, 15.72], [4.007, 10.059, 18.412], [4.3, 6.288, 19.906], [1.556, 4.446, 19.907], [9.204, 0.591, 23.881], [3.956, 8.605, 22.128], [0.455, 0.625, 21.929], [0.695, 7.097, 14.852], [9.296, 5.462, 19.949], [7.454, 5.884, 21.933], [4.268, 7.464, 18.237], [0.28, 7.73, 16.611], [9.206, 3.033, 23.941], [5.704, 5.843, 23.885], [4.151, 2.266, 18.204], [7.456, 1.888, 23.51], [0.657, 6.312, 19.731], [7.455, 8.606, 22.126], [2.204, 0.589, 23.879], [3.954, 1.884, 23.512], [0.24, 3.038, 19.163], [2.22, 9.81, 20.25], [9.419, 6.232, 16.701], [1.59, 6.689, 17.816], [2.142, 10.08, 10.731], [9.482, 1.627, 15.455], [9.081, 3.986, 14.818], [10.366, 3.498, 17.28], [6.063, 3.365, 18.203], [9.462, 0.812, 18.335], [9.064, 2.622, 20.131], [8.01, 2.138, 13.796], [5.784, 0.968, 11.602], [2.775, 0.967, 16.895], [2.974, 2.332, 15.228], [7.872, 3.914, 9.863], [9.451, 6.047, 14.116], [3.004, 5.539, 15.17], [4.622, 0.884, 13.518], [6.066, 2.093, 19.964], [8.226, 0.133, 16.552]]}, "structure_after_r2SCAN": {"cell_angstrom": [10.5, 10.5, 29.0], "elements": "O O O O O O Si O O O O Si O Si O O O O O O Si Si O O O Si O O Si Si O O Si O O O Si Si O O O Si O Si O Si O O O O O Si Si Si O O Si Si O Si O Si O Si O O O Si O O O Si O Hf Hf O O Hf O Hf Hf O O Hf O O Hf O O O O O Hf Hf Hf O O O O O O Hf O Hf O O O Hf O Hf O Hf Hf Hf O O Hf O O O O O O Hf O O O O O O O O Hf O O O Hf Hf O O Hf Hf O O O O O O O Y O O Y Y Y O Rb Y Rb O O Y", "tags": "011100101001001010101011100101000010110010110100011001110010010011011101122211221122222221111111222122221222111221111121211112221121122121222111111111111111111111", "positions_angstrom": [[5.513, 0.102, 5.368], [9.571, 0.655, 9.601], [1.277, 7.517, 10.686], [6.326, 7.524, 10.294], [1.048, 9.253, 6.132], [4.401, 6.578, 8.257], [4.335, 3.351, 9.506], [0.268, 1.223, 5.327], [7.77, 2.947, 16.811], [9.171, 1.807, 7.313], [7.974, 6.078, 5.199], [9.247, 3.173, 16.118], [6.774, 4.021, 6.177], [9.333, 6.546, 7.941], [8.137, 1.232, 11.786], [2.059, 8.61, 8.446], [8.473, 9.125, 11.118], [5.366, 3.629, 8.259], [9.586, 6.408, 9.533], [2.837, 3.448, 8.819], [5.086, 7.735, 9.23], [8.251, 4.642, 5.978], [4.491, 1.995, 10.292], [10.06, 5.892, 12.042], [7.189, 6.266, 14.884], [6.03, 10.327, 8.382], [4.247, 4.987, 6.214], [6.529, 0.101, 9.831], [10.263, 1.562, 8.466], [2.305, 8.601, 10.04], [8.074, 7.434, 7.386], [4.642, 2.486, 5.96], [9.298, 1.867, 5.693], [9.106, 3.44, 5.256], [2.154, 1.13, 12.986], [2.879, 0.58, 5.867], [9.104, 0.14, 11.081], [5.055, 4.086, 12.231], [4.71, 0.629, 7.842], [7.489, 8.835, 5.272], [7.358, 7.2, 12.612], [4.408, 0.924, 6.252], [4.732, 4.491, 10.665], [3.382, 1.945, 13.687], [7.22, 0.104, 7.329], [6.182, 6.691, 13.672], [5.75, 8.758, 8.145], [9.016, 5.047, 7.367], [2.831, 7.26, 6.311], [1.496, 2.189, 10.789], [10.48, 0.224, 11.954], [1.318, 0.357, 6.248], [1.547, 7.996, 7.038], [1.484, 3.429, 9.738], [5.33, 5.449, 13.071], [1.236, 4.915, 10.307], [7.268, 7.373, 5.953], [4.265, 6.544, 6.635], [6.103, 9.426, 12.338], [5.257, 3.793, 6.646], [1.049, 0.831, 7.785], [7.034, 8.407, 11.504], [5.643, 7.14, 5.992], [7.098, 10.354, 5.717], [6.379, 3.156, 12.405], [3.88, 8.238, 10.202], [0.276, 7.023, 7.321], [1.471, 0.765, 11.587], [3.753, 3.353, 12.881], [0.141, 3.074, 8.898], [8.124, 0.929, 5.055], [0.296, 6.208, 10.674], [2.515, 7.192, 20.126], [0.488, 1.972, 23.406], [0.489, 7.227, 23.404], [5.741, 3.125, 23.828], [7.017, 0.566, 14.66], [7.688, 7.194, 16.657], [9.242, 8.376, 23.829], [9.24, 9.812, 22.3], [2.58, 8.58, 18.556], [9.05, 8.747, 16.075], [2.234, 8.374, 23.83], [7.488, 7.228, 23.409], [7.488, 0.723, 21.82], [3.988, 0.722, 21.818], [2.239, 4.561, 22.308], [5.739, 8.376, 23.837], [9.239, 5.934, 23.778], [5.726, 4.882, 20.051], [6.375, 8.86, 16.412], [0.28, 8.32, 19.117], [5.876, 9.042, 18.48], [5.401, 9.74, 14.602], [7.905, 1.113, 19.76], [5.8, 7.539, 20.17], [7.492, 3.449, 22.013], [3.989, 5.974, 21.822], [0.492, 5.965, 21.825], [1.367, 9.676, 17.306], [0.49, 3.44, 22.015], [3.988, 7.225, 23.409], [5.736, 0.685, 23.774], [2.238, 9.81, 22.299], [1.532, 1.608, 18.912], [0.489, 8.689, 22.006], [2.242, 5.932, 23.779], [5.74, 4.565, 22.303], [5.115, 7.759, 14.171], [4.378, 1.095, 19.726], [7.704, 7.962, 18.585], [5.738, 9.813, 22.305], [9.242, 4.563, 22.307], [7.442, 6.286, 19.68], [5.726, 10.133, 20.235], [6.855, 5.633, 17.852], [0.331, 10.352, 19.337], [6.899, 0.32, 18.15], [2.237, 3.122, 23.836], [9.091, 10.036, 20.29], [3.989, 3.448, 22.018], [3.868, 10.119, 15.639], [4.045, 10.148, 18.311], [4.328, 6.367, 19.804], [1.588, 4.528, 19.766], [9.238, 0.682, 23.773], [3.99, 8.696, 22.02], [0.488, 0.716, 21.821], [0.71, 7.183, 14.702], [9.32, 5.567, 19.854], [7.488, 5.975, 21.825], [4.308, 7.543, 18.136], [0.325, 7.834, 16.458], [9.239, 3.124, 23.833], [5.737, 5.934, 23.777], [4.198, 2.345, 18.099], [7.489, 1.979, 23.402], [0.688, 6.391, 19.616], [7.488, 8.696, 22.018], [2.237, 0.68, 23.771], [3.988, 1.975, 23.404], [0.276, 3.105, 19.045], [2.26, 9.899, 20.142], [9.47, 6.338, 16.599], [1.624, 6.801, 17.68], [2.144, 10.065, 10.719], [9.509, 1.72, 15.379], [9.095, 4.068, 14.726], [10.4, 3.604, 17.172], [6.09, 3.464, 18.116], [9.52, 0.93, 18.243], [9.105, 2.726, 20.034], [8.042, 2.21, 13.737], [5.824, 1.005, 11.593], [2.802, 1.036, 16.821], [2.966, 2.394, 15.159], [7.87, 3.932, 9.863], [9.437, 6.135, 14.052], [2.983, 5.563, 14.998], [4.639, 0.938, 13.479], [6.096, 2.184, 19.87], [8.262, 0.216, 16.468]]}, "run_times": ["melt and quench of 2 cells with the learned potential PET-MAD, 64 runs (162 atoms): 2,376 to 4,956 s each on 4 vCPUs (AMD EPYC, Intel Xeon).", "r²SCAN relaxation, 126 runs (162 atoms): 130 to 880 s each on 16 vCPUs (AMD EPYC, Intel Xeon).", "HSE06 single point, 4 runs (162 atoms): 788 to 1,684 s each on 16 vCPUs (Intel Xeon)."]}